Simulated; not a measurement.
{"formula": "Cs3Bi(PO4)2", "space_group": "P-3m1", "property": "phonon spectrum", "method": {"name": "harmonic phonons by finite displacements in r²SCAN", "program": "Our DFT code for the forces and phonopy 4.13 for the interpolation, with our own scripts for the force constants and sums", "known_error": "In our tests of r²SCAN, 11 of 136 crystals with a measured structure had an imaginary mode, and in 7 crystals whose lowest mode was at 20i to 73i cm⁻¹, VASP's lay within 9 cm⁻¹ of it."}, "notes": ["The force constants are from frozen waves at 4 distinct wavevectors, on a superlattice that is at least 11 Å across.", "The LO–TO splitting is from Born charges and ε∞ found by perturbation theory in our DFT code with r²SCAN.", "The optical frequencies at Γ are without the shift of the longitudinal modes.", "The zone's boundary is listed only where a wave doubles the cell.", "The dispersion's lines are in the reciprocal axes of the conventional cell, and run from Γ up to the wave that doubles the primitive cell. A point with * is interpolated, which is least sure for the lowest branches, and can make a real mode imaginary. At ζ = 0 the longitudinal modes have their shift for that direction. A mode with * that lies below the lowest calculated one may be the interpolation's own error.", "A negative frequency is an imaginary one.", "The vibrations are calculated without spin–orbit coupling, which can shift them with such heavy atoms.", "The remaining notes are on the crystal's structure and ground state.", "With spin–orbit coupling a gap in r²SCAN is usually too narrow, so it needn't be nearer the real one than the gap without."], "caution": "Some of these results are doubtful; see the notes after them.", "values": {"has_imaginary_modes": true, "most_imaginary_frequency_cm-1": -33, "most_imaginary_at": "A", "highest_frequency_cm-1": 1116, "optical_frequencies_at_gamma_cm-1": [-14, -14, 43, 43, 53, 65, 65, 67, 79, 96, 96, 98, 98, 144, 144, 145, 163, 163, 169, 174, 193, 367, 367, 382, 382, 505, 520, 545, 545, 552, 552, 914, 914, 924, 946, 946, 956, 1056, 1101], "highest_longitudinal_frequency_at_gamma_cm-1": 1116, "frequencies_at_zone_boundary_cm-1": {"A": [-33, -33, 26, 26, 42, 42, 61, 61, 62, 70, 87, 87, 89, 89, 96, 96, 144, 144, 145, 158, 158, 169, 204, 227, 369, 369, 380, 380, 512, 517, 546, 546, 552, 552, 914, 914, 939, 946, 946, 956, 1101, 1116], "M": [-29, 18, 36, 42, 45, 51, 59, 59, 74, 77, 83, 90, 90, 103, 111, 119, 121, 134, 143, 154, 158, 169, 181, 210, 366, 375, 379, 383, 511, 514, 549, 550, 560, 568, 915, 919, 929, 939, 945, 1059, 1068, 1079], "L": [19, 26, 30, 32, 41, 43, 53, 62, 70, 77, 87, 95, 96, 109, 111, 117, 129, 134, 142, 144, 158, 169, 181, 204, 368, 378, 380, 380, 510, 513, 549, 550, 562, 565, 915, 922, 925, 939, 944, 1049, 1067, 1089]}, "dispersion_cm-1": {"(ζ, 0, 0)": {"ζ = 0": [-14, -14, 0, 0, 0, 43, 45, 53, 65, 67, 77, 79, 96, 98, 98, 103, 144, 145, 163, 163, 169, 174, 193, 242, 367, 370, 382, 382, 505, 520, 545, 549, 552, 552, 914, 924, 946, 946, 956, 1034, 1056, 1101], "ζ = 1/4*": [-24, -12, 35, 42, 43, 50, 50, 65, 66, 68, 82, 86, 89, 99, 101, 110, 133, 141, 155, 162, 165, 171, 175, 229, 367, 374, 380, 381, 506, 518, 546, 551, 557, 560, 914, 916, 937, 944, 953, 1051, 1059, 1092], "ζ = 1/2": [-29, 18, 36, 42, 45, 51, 59, 59, 74, 77, 83, 90, 90, 103, 111, 119, 121, 134, 143, 154, 158, 169, 181, 210, 366, 375, 379, 383, 511, 514, 549, 550, 560, 568, 915, 919, 929, 939, 945, 1059, 1068, 1079]}, "(ζ, ζ, 0)": {"ζ = 0": [-14, -14, 0, 0, 0, 43, 45, 53, 65, 67, 77, 79, 96, 98, 98, 103, 144, 145, 163, 163, 169, 174, 193, 242, 367, 370, 382, 382, 505, 520, 545, 549, 552, 552, 914, 924, 946, 946, 956, 1034, 1056, 1101], "ζ = 1/3*": [-41, 29, 29, 34, 57, 57, 62, 62, 70, 72, 86, 86, 110, 110, 113, 122, 122, 128, 131, 156, 156, 180, 180, 198, 367, 376, 376, 385, 513, 513, 544, 552, 567, 567, 914, 917, 917, 952, 952, 1065, 1066, 1066], "ζ = 1/2": [-29, 18, 36, 42, 45, 51, 59, 59, 74, 77, 83, 90, 90, 103, 111, 119, 121, 134, 143, 154, 158, 169, 181, 210, 366, 375, 379, 383, 511, 514, 549, 550, 560, 568, 915, 919, 929, 939, 945, 1059, 1068, 1079]}, "(0, 0, ζ)": {"ζ = 0": [-14, -14, 0, 0, 0, 43, 43, 61, 65, 65, 67, 96, 96, 97, 98, 98, 144, 144, 145, 163, 163, 169, 193, 234, 367, 367, 382, 382, 511, 520, 545, 545, 552, 552, 914, 914, 939, 946, 946, 956, 1101, 1116], "ζ = 1/4*": [-27, -27, 17, 17, 32, 44, 44, 61, 68, 74, 74, 86, 95, 95, 97, 97, 144, 144, 145, 160, 160, 169, 198, 231, 368, 368, 381, 381, 511, 519, 546, 546, 552, 552, 914, 914, 939, 946, 946, 956, 1101, 1116], "ζ = 1/2": [-33, -33, 26, 26, 42, 42, 61, 61, 62, 70, 87, 87, 89, 89, 96, 96, 144, 144, 145, 158, 158, 169, 204, 227, 369, 369, 380, 380, 512, 517, 546, 546, 552, 552, 914, 914, 939, 946, 946, 956, 1101, 1116]}}, "density_of_states": {"bin_width_cm-1": 100, "percent_of_modes": [29, 23, 2, 10, 0, 14, 0, 0, 0, 12, 7, 0], "percent_imaginary": 2.9}, "mean_frequency_cm-1": null, "zero_point_energy_meV_per_atom": null, "vibrational_entropy_J_per_K_mol_atoms": null, "isochoric_heat_capacity_J_per_K_mol_atoms": null}, "structure": {"cell": {"a": 5.862, "c": 8.64}, "sites": [["Cs", "1a", 0, 0, 0], ["Cs", "2d", "1/3", "2/3", 0.2316], ["Bi", "1b", 0, 0, 0.5], ["P", "2d", "1/3", "2/3", 0.7167], ["O", "2d", "1/3", "2/3", 0.893], ["O", "6i", 0.1888, 0.8112, 0.6571]], "relaxed_in": "r²SCAN", "starting_structure": "a calculated one, made by putting other elements into a structure from the Materials Project or the Crystallography Open Database and relaxing it with the learned potential PET-OMat"}, "ground_state": {"method": "r²SCAN", "program": "our DFT code", "energy_above_hull_meV_per_atom": 17, "magnetic_order": "none"}, "notes_on_the_results": {"notes": ["There are imaginary modes at 3 of the 4 wavevectors that were calculated. The lowest calculated mode is 33i cm⁻¹ at A. It has 69% of its kinetic energy on O and 30% on Cs. O moves furthest. So the crystal would distort at 0 K, unless zero-point motion prevents it. Heat can make such a structure stable, which harmonic phonons can't show.", "The sums over the modes don't count as values, since they need every mode to be real. With every imaginary mode, which is 2.9% of all, taken as a real one of the same size, the sums over the zone give a mean frequency of 356 cm⁻¹, a zero-point energy of 66.2 meV per atom, and at 298 K an entropy of 30.5 and a heat capacity of 18.8 J/(K·mol of atoms). The lowest gap in the spectrum runs from 242 to 366 cm⁻¹.", "The remaining notes are on the crystal's structure and ground state.", "The crystal lies 17 meV per atom above another structure of this formula, one built by analogy with a form of Cs₃GdP₂O₈, in space group P2_1.", "Without spin–orbit coupling, a wide gap in r²SCAN of an oxide of Bi is typically within about 10% of the measured edge of absorption."]}, "run_times": {"this_property": ["Our DFT code, r²SCAN single point, 15 runs (14 atoms, 4×4×4 k-mesh): 11 to 58 s each on 4 vCPUs (Intel Xeon), summing to 7.0 min.", "Our DFT code, r²SCAN single point, 34 runs (28 atoms, 32 k-points): 11 to 30 s each on 16 vCPUs (Intel Xeon), summing to 10 min.", "Our DFT code, r²SCAN DFPT permittivity and Born charges with their ground state (14 atoms, 36 k-points, further k-points of its own for the field's response): 14 s on 16 vCPUs (Intel Xeon).", "phonopy, phonon spectrum and thermal properties from given force constants (14 atoms): 3 s on 4 vCPUs (AMD EPYC).", "phonopy, phonon density of states from given force constants (14 atoms): 2 s on 4 vCPUs (AMD EPYC).", "phonopy, phonon dispersion from given force constants (14 atoms): 2 s on 4 vCPUs (AMD EPYC).", "Together these used 3.3 vCPU-hours."]}}